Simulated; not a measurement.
{"series": "A free film of a compound in the phase cubic P-43m (the rhombohedral R3m phase before any strain) with (111) faces, 3 layers of cations thick, at its crystal's own lattice, bare", "what_changes": "the compound", "about": "These values are gathered from the members' own records, and the series may have further members that aren't given here. A pair of members is compared in the methods that have both. The methods disagree on it if two put it in opposite orders, each by more than any stated margin, and it's otherwise too close to tell if one is within that margin. Signs are counted likewise. A percentage is null where the mean size is within the margin. Agreement between methods doesn't show that they're right.", "quantities": [{"quantity": "the mean surface energy of its two faces, in J/m²", "methods_and_checks": ["Single points, in VASP unless another code is named, on r²SCAN+rVV10 structures that the learned potential PET-MAD searched, at 0 K with static nuclei. One-shot HSE06 is HSE06's energy and levels on r²SCAN+rVV10's orbitals, without self-consistency. r²SCAN+rVV10's bare surface energies, as means over Wulff shapes, against 17 measured on oxides, nearly all by calorimetry on powders: 28% off on average (our mark is 25%), and 7 are too large in size; the changes between them are 79% off (mark 50%), and 37 of 49 go the right way. This missed our marks. The measurements disagree too: monoclinic ZrO2 has 3.45 J/m² by its heat of solution (Radha et al., 2009), and 1.93 by that of adsorbing water (Drazin and Castro, 2015). r²SCAN+rVV10's shifts of the outer atoms, against 18 from diffraction on TiO2, Al2O3, MgO and ZnO: 64% off on average (our mark is 40%), and 12 are too large in size; 16 of 18 have the right sign. This missed our marks. A search with twice the effort, from another seed, found a lower form, by over 0.02 J/m², in 0 of 40 bare films that keep their phase. The largest gain was 0.00 J/m², or 0% of their mean surface energy. The records give the forms so found, but a film with no such start may have missed as much."], "members": [{"member": "HfO2", "note": "It keeps its phase only while its symmetry is held. Its cut leaves two unlike faces.", "r²SCAN+rVV10": 1.478, "r²SCAN": 1.235, "PBEsol": 1.174, "LDA": 1.42, "one-shot HSE06": 1.123, "HSE06": 1.121}, {"member": "ZrO2", "note": "It keeps its phase only while its symmetry is held. Its cut leaves two unlike faces.", "r²SCAN+rVV10": 1.387, "r²SCAN": 1.162, "PBEsol": 1.132, "LDA": 1.367, "one-shot HSE06": 1.086, "HSE06": 1.085}], "agreement": {"margin": 0.02, "all methods": {"on_each_member's_sign": {"agree": 2, "disagree": 0}, "on_each_pair's_order": {"agree": 1, "disagree": 0}}, "r²SCAN against r²SCAN+rVV10": {"on_each_member's_sign": {"agree": 2, "disagree": 0}, "on_each_pair's_order": {"agree": 1, "disagree": 0}, "mean_difference": -0.234, "mean_absolute_difference_as_percent_of_the_mean_size": 16.3, "mean_absolute_difference_in_changes_between_members_as_percent_of_their_mean_size": 19.8}, "PBEsol against r²SCAN+rVV10": {"on_each_member's_sign": {"agree": 2, "disagree": 0}, "on_each_pair's_order": {"agree": 1, "disagree": 0}, "mean_difference": -0.28, "mean_absolute_difference_as_percent_of_the_mean_size": 19.5, "mean_absolute_difference_in_changes_between_members_as_percent_of_their_mean_size": 53.8}, "LDA against r²SCAN+rVV10": {"on_each_member's_sign": {"agree": 2, "disagree": 0}, "on_each_pair's_order": {"agree": 1, "disagree": 0}, "mean_difference": -0.039, "mean_absolute_difference_as_percent_of_the_mean_size": 2.7, "mean_absolute_difference_in_changes_between_members_as_percent_of_their_mean_size": 41.8}, "one-shot HSE06 against r²SCAN+rVV10": {"on_each_member's_sign": {"agree": 2, "disagree": 0}, "on_each_pair's_order": {"agree": 1, "disagree": 0}, "mean_difference": -0.328, "mean_absolute_difference_as_percent_of_the_mean_size": 22.9, "mean_absolute_difference_in_changes_between_members_as_percent_of_their_mean_size": 59.3}, "HSE06 against r²SCAN+rVV10": {"on_each_member's_sign": {"agree": 2, "disagree": 0}, "on_each_pair's_order": {"agree": 1, "disagree": 0}, "mean_difference": -0.33, "mean_absolute_difference_as_percent_of_the_mean_size": 23.0, "mean_absolute_difference_in_changes_between_members_as_percent_of_their_mean_size": 60.4}}}, {"quantity": "the film's energy over the compound's usual crystal, in meV per cation", "methods_and_checks": ["Single points, in VASP unless another code is named, on r²SCAN+rVV10 structures that the learned potential PET-MAD searched, at 0 K with static nuclei. One-shot HSE06 is HSE06's energy and levels on r²SCAN+rVV10's orbitals, without self-consistency. r²SCAN+rVV10's bare surface energies, as means over Wulff shapes, against 17 measured on oxides, nearly all by calorimetry on powders: 28% off on average (our mark is 25%), and 7 are too large in size; the changes between them are 79% off (mark 50%), and 37 of 49 go the right way. This missed our marks. The measurements disagree too: monoclinic ZrO2 has 3.45 J/m² by its heat of solution (Radha et al., 2009), and 1.93 by that of adsorbing water (Drazin and Castro, 2015). r²SCAN+rVV10's shifts of the outer atoms, against 18 from diffraction on TiO2, Al2O3, MgO and ZnO: 64% off on average (our mark is 40%), and 12 are too large in size; 16 of 18 have the right sign. This missed our marks. A search with twice the effort, from another seed, found a lower form, by over 0.02 J/m², in 0 of 40 bare films that keep their phase. The largest gain was 0.00 J/m², or 0% of their mean surface energy. The records give the forms so found, but a film with no such start may have missed as much."], "members": [{"member": "HfO2", "note": "It keeps its phase only while its symmetry is held. Its cut leaves two unlike faces.", "r²SCAN+rVV10": 834.7, "r²SCAN": 746.6, "PBEsol": 698.2, "LDA": 783.8, "one-shot HSE06": 703.7, "HSE06": 701.9}, {"member": "ZrO2", "note": "It keeps its phase only while its symmetry is held. Its cut leaves two unlike faces.", "r²SCAN+rVV10": 739.4, "r²SCAN": 657.5, "PBEsol": 631.4, "LDA": 706.4, "one-shot HSE06": 636.4, "HSE06": 633.4}], "agreement": {"margin": 3.0, "all methods": {"on_each_member's_sign": {"agree": 2, "disagree": 0}, "on_each_pair's_order": {"agree": 1, "disagree": 0}}, "r²SCAN against r²SCAN+rVV10": {"on_each_member's_sign": {"agree": 2, "disagree": 0}, "on_each_pair's_order": {"agree": 1, "disagree": 0}, "mean_difference": -85.0, "mean_absolute_difference_as_percent_of_the_mean_size": 10.8, "mean_absolute_difference_in_changes_between_members_as_percent_of_their_mean_size": 6.5}, "PBEsol against r²SCAN+rVV10": {"on_each_member's_sign": {"agree": 2, "disagree": 0}, "on_each_pair's_order": {"agree": 1, "disagree": 0}, "mean_difference": -122.0, "mean_absolute_difference_as_percent_of_the_mean_size": 15.5, "mean_absolute_difference_in_changes_between_members_as_percent_of_their_mean_size": 29.9}, "LDA against r²SCAN+rVV10": {"on_each_member's_sign": {"agree": 2, "disagree": 0}, "on_each_pair's_order": {"agree": 1, "disagree": 0}, "mean_difference": -42.0, "mean_absolute_difference_as_percent_of_the_mean_size": 5.3, "mean_absolute_difference_in_changes_between_members_as_percent_of_their_mean_size": 18.8}, "one-shot HSE06 against r²SCAN+rVV10": {"on_each_member's_sign": {"agree": 2, "disagree": 0}, "on_each_pair's_order": {"agree": 1, "disagree": 0}, "mean_difference": -117.0, "mean_absolute_difference_as_percent_of_the_mean_size": 14.9, "mean_absolute_difference_in_changes_between_members_as_percent_of_their_mean_size": 29.4}, "HSE06 against r²SCAN+rVV10": {"on_each_member's_sign": {"agree": 2, "disagree": 0}, "on_each_pair's_order": {"agree": 1, "disagree": 0}, "mean_difference": -119.0, "mean_absolute_difference_as_percent_of_the_mean_size": 15.2, "mean_absolute_difference_in_changes_between_members_as_percent_of_their_mean_size": 28.1}}}, {"quantity": "the film's gap, in eV", "methods_and_checks": ["Single points, in VASP unless another code is named, on r²SCAN+rVV10 structures that the learned potential PET-MAD searched, at 0 K with static nuclei. One-shot HSE06 is HSE06's energy and levels on r²SCAN+rVV10's orbitals, without self-consistency. The crystals' ionisation energies in HSE06, one-shot or self-consistent, against 9 from photoemission on oxides and GaN: 7% off on average (our mark is 10%), and 3 are too large in size; the changes between them are 71% off (mark 50%), and 24 of 27 go the right way. This missed our marks. A search with twice the effort, from another seed, found a lower form, by over 0.02 J/m², in 0 of 40 bare films that keep their phase. The largest gain was 0.00 J/m², or 0% of their mean surface energy. The records give the forms so found, but a film with no such start may have missed as much. One-shot gaps are wider than self-consistent ones by 10% in TiO2, 32% in CeO2, and within 5% of them in our other compounds that had both."], "members": [{"member": "HfO2", "note": "It keeps its phase only while its symmetry is held. Its cut leaves two unlike faces.", "r²SCAN+rVV10": 4.64, "one-shot HSE06": 5.89, "HSE06": 5.76}, {"member": "ZrO2", "note": "It keeps its phase only while its symmetry is held. Its cut leaves two unlike faces.", "r²SCAN+rVV10": 4.2, "one-shot HSE06": 5.45, "HSE06": 5.34}], "agreement": {"margin": 0.05, "all methods": {"on_each_member's_sign": {"agree": 2, "disagree": 0}, "on_each_pair's_order": {"agree": 1, "disagree": 0}}, "one-shot HSE06 against r²SCAN+rVV10": {"on_each_member's_sign": {"agree": 2, "disagree": 0}, "on_each_pair's_order": {"agree": 1, "disagree": 0}, "mean_difference": 1.25, "mean_absolute_difference_as_percent_of_the_mean_size": 28.3, "mean_absolute_difference_in_changes_between_members_as_percent_of_their_mean_size": 0.0}, "HSE06 against r²SCAN+rVV10": {"on_each_member's_sign": {"agree": 2, "disagree": 0}, "on_each_pair's_order": {"agree": 1, "disagree": 0}, "mean_difference": 1.13, "mean_absolute_difference_as_percent_of_the_mean_size": 25.6, "mean_absolute_difference_in_changes_between_members_as_percent_of_their_mean_size": 4.5}}}, {"quantity": "the crystal's ionisation energy through the film's faces, as their mean, in eV", "methods_and_checks": ["Single points, in VASP unless another code is named, on r²SCAN+rVV10 structures that the learned potential PET-MAD searched, at 0 K with static nuclei. One-shot HSE06 is HSE06's energy and levels on r²SCAN+rVV10's orbitals, without self-consistency. The crystals' ionisation energies in HSE06, one-shot or self-consistent, against 9 from photoemission on oxides and GaN: 7% off on average (our mark is 10%), and 3 are too large in size; the changes between them are 71% off (mark 50%), and 24 of 27 go the right way. This missed our marks. A search with twice the effort, from another seed, found a lower form, by over 0.02 J/m², in 0 of 40 bare films that keep their phase. The largest gain was 0.00 J/m², or 0% of their mean surface energy. The records give the forms so found, but a film with no such start may have missed as much. One-shot gaps are wider than self-consistent ones by 10% in TiO2, 32% in CeO2, and within 5% of them in our other compounds that had both."], "members": [{"member": "HfO2", "note": "It keeps its phase only while its symmetry is held. Its cut leaves two unlike faces.", "r²SCAN+rVV10": 7.72, "one-shot HSE06": 8.42, "HSE06": 8.38}, {"member": "ZrO2", "note": "It keeps its phase only while its symmetry is held. Its cut leaves two unlike faces.", "r²SCAN+rVV10": 7.61, "one-shot HSE06": 8.34, "HSE06": 8.31}], "agreement": {"margin": 0.05, "all methods": {"on_each_member's_sign": {"agree": 2, "disagree": 0}, "on_each_pair's_order": {"agree": 1, "disagree": 0}}, "one-shot HSE06 against r²SCAN+rVV10": {"on_each_member's_sign": {"agree": 2, "disagree": 0}, "on_each_pair's_order": {"agree": 1, "disagree": 0}, "mean_difference": 0.715, "mean_absolute_difference_as_percent_of_the_mean_size": 9.3, "mean_absolute_difference_in_changes_between_members_as_percent_of_their_mean_size": 27.3}, "HSE06 against r²SCAN+rVV10": {"on_each_member's_sign": {"agree": 2, "disagree": 0}, "on_each_pair's_order": {"agree": 1, "disagree": 0}, "mean_difference": 0.68, "mean_absolute_difference_as_percent_of_the_mean_size": 8.9, "mean_absolute_difference_in_changes_between_members_as_percent_of_their_mean_size": 36.4}}}, {"quantity": "the mean surface stress, in N/m", "methods_and_checks": ["Single points, in VASP unless another code is named, on r²SCAN+rVV10 structures that the learned potential PET-MAD searched, at 0 K with static nuclei. One-shot HSE06 is HSE06's energy and levels on r²SCAN+rVV10's orbitals, without self-consistency. It hasn't been checked against measurements. A search with twice the effort, from another seed, found a lower form, by over 0.02 J/m², in 0 of 40 bare films that keep their phase. The largest gain was 0.00 J/m², or 0% of their mean surface energy. The records give the forms so found, but a film with no such start may have missed as much."], "members": [{"member": "HfO2", "note": "It keeps its phase only while its symmetry is held. Its cut leaves two unlike faces.", "r²SCAN+rVV10": 6.04}, {"member": "ZrO2", "note": "It keeps its phase only while its symmetry is held. Its cut leaves two unlike faces.", "r²SCAN+rVV10": 5.34}]}]}